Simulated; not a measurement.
{"material": "amorphous As₄₅Ge₂₁Se₃₄", "family": "selector and phase-change alloys", "design": {"base": "As", "second": "Se", "second_percent": 34, "third": "Ge", "third_percent": 21, "fourth": null, "fourth_percent": 0}, "nominal_atomic_percent": {"As": 45.0, "Ge": 21.0, "Se": 34.0}, "method": "A learned potential (a NEP) cooled 6 melts of about 100 atoms (starting temperature 1200 K) at 0.7 K/ps, under 0.3 GPa, and another, PET-MAD, annealed them. r²SCAN+rVV10 then relaxed each glass's atoms and volume at 0 K. The melts were cooled under a load, which was chosen to bring six trial glasses near their measured densities. So fast a quench leaves more disorder than a real glass has, and the composition may really crystallise or unmix. VASP then calculated the cells in r²SCAN+rVV10 at one k-point, without spin. A cell counts as relaxed if no force is over 0.15 eV/Å. A learned potential proposes how the ions follow a strain or a field, and directions in which it slides are pinned. That can leave one cell's modulus a fifth too high. The moduli are Voigt's averages, an upper bound. Neighbours are counted within 0.4 Å of the sum of their covalent radii but not across four-membered rings, and their means are over the atoms. The mean bond length averages each kind of bond's median. The formation energy is from the elements' crystals and molecules, whose runs had their own cutoff and k-meshes, with no correction. The electrons' responses are plain r²SCAN's. The spectrum is of independent electrons on a finer mesh, with the empty bands raised by HSE06's shift. Tauc's line is fitted where α is 100,000 to 400,000 per cm. The index is at 1550 nm, from that spectrum alone. The index leaves out the defects' absorption, below the Tauc gap or under 0.25 eV in r²SCAN. A nearly gapless cell's index can be a fifth from the others'.", "check_against_measurements": {"summary": "Against measurements on chalcogenide films and glasses, this method's mean error, and its root-mean-square error in a change, were: density 3% low and 4% (32 cases, and 1 with no value); Young's modulus 14% low and 20% (32 cases); index 7% high and 11% (18 cases); dielectric constant κ 4% high and 24% (8 cases, and 2 with no value); Tauc gap 22% low and 29% (27 cases). Over amorphous materials of all sorts, they were 1% high and 2% for 50 bond lengths, and 1% high and 13% for 53 coordination numbers. Between like materials the Tauc gap did no better than predicting no change. There were too few cases to judge dielectric constant κ. No formation energy or thermal conductivity was compared.", "properties": {"density": {"bar": "met", "least_change_taken_as_resolved": "10%"}, "Young's modulus": {"bar": "missed, with an error in a change of 20%, against a bar of 13% and 44% for predicting no change", "least_change_taken_as_resolved": "22%"}, "refractive index": {"bar": "missed, with an error in a change of 11%, against a bar of 3.5% and 22% for predicting no change", "least_change_taken_as_resolved": "13%"}, "mean bond length": {"bar": "missed, with an error in a change of 2.7% among films, against a bar of 2% and 22% for predicting no change", "least_change_taken_as_resolved": "4%"}, "mean coordination number": {"bar": "missed, with an error in a change of 13% (15% among films), against a bar of 10% and 69% for predicting no change", "least_change_taken_as_resolved": "17%"}}, "failed": {"Tauc gap, between like materials": "an error in a change of 29%, against a bar of 9% and 24% for predicting no change"}}, "remarks": ["Tauc's line is fitted to the cells' mean r²SCAN spectrum of independent electrons, raised by that much, where α is 100,000 to 400,000 cm⁻¹."], "density_g_per_cm3": {"mean": 4.578, "standard_error": 0.025, "cells": 6}, "youngs_modulus_gpa": {"mean": 24.859, "standard_error": 0.745, "cells": 6}, "refractive_index": {"mean": 3.312, "standard_error": 0.065, "cells": 4}, "static_dielectric_constant": {"mean": 13.14, "standard_error": 0.68, "cells": 4}, "tauc_gap_ev": {"mean": 1.061, "standard_error": 0.078, "cells": 4}, "mean_coordination": {"mean": 2.873, "standard_error": 0.004, "cells": 6}, "mean_bond_length_angstrom": {"mean": 2.448, "standard_error": 0.002, "cells": 6}, "formation_energy_ev_per_atom": {"mean": -0.026, "standard_error": 0.004, "cells": 6}, "reuss_lower_bound_on_youngs_modulus_gpa": 22.947, "neighbours": {"As": {"As": {"number": 2.037, "median_distance_angstrom": 2.49}, "Ge": {"number": 0.563, "median_distance_angstrom": 2.485}, "Se": {"number": 0.415, "median_distance_angstrom": 2.425}}, "Ge": {"As": {"number": 1.206, "median_distance_angstrom": 2.485}, "Ge": {"number": 0.19, "median_distance_angstrom": 2.525}, "Se": {"number": 2.468, "median_distance_angstrom": 2.398}}, "Se": {"As": {"number": 0.549, "median_distance_angstrom": 2.425}, "Ge": {"number": 1.525, "median_distance_angstrom": 2.398}}}, "spectrum": {"note": "Near and below the gap it includes the defect states that so fast a quench leaves.", "photon_energy_ev": [0.1, 0.6, 1.1, 1.6, 2.1, 2.6, 3.1, 3.6, 4.1], "epsilon_2": [0.0, 0.005, 1.361, 3.13, 5.58, 8.084, 9.572, 10.545, 11.536]}, "notes_on_the_results": {"remarks": ["HSE06's highest filled and lowest empty levels at Γ, which may be a defect's, lie 0.88, 1.25, 1.07, 1.00 eV apart in the cells. It puts the six levels on each side of the gap 0.40 eV further apart, on average, than r²SCAN does.", "The cells' own indices are 3.294, 3.148, 3.464, 3.334, and those cells' mean density is 4.603 g/cm³."]}, "run_times": ["melt and quench on a learned NEP in LAMMPS, and an anneal on PET-MAD-S 1.6, 6 runs (98 to 102 atoms): 953 to 1,669 s each on 4 vCPUs (AMD EPYC).", "r²SCAN+rVV10 relaxation in VASP, 6 runs (98 to 102 atoms): 253 to 1,745 s each on 16 vCPUs (AMD EPYC, Intel Xeon).", "r²SCAN response to a field in VASP, 4 runs (98 to 102 atoms): 1,052 to 3,613 s each on 16 vCPUs (AMD EPYC, Intel Xeon).", "r²SCAN+rVV10 force constants in VASP, 4 runs (98 to 102 atoms): 574 to 1,195 s each on 16 vCPUs (AMD EPYC).", "r²SCAN+rVV10 elastic constants in VASP, 6 runs (98 to 102 atoms): 591 to 1,058 s each on 16 vCPUs (AMD EPYC, Intel Xeon).", "HSE06 levels in VASP, 4 runs (98 to 102 atoms): 120 to 205 s each on 16 vCPUs (AMD EPYC, Intel Xeon).", "r²SCAN optical spectrum in VASP, 4 runs (98 to 102 atoms): 433 to 721 s each on 16 vCPUs (AMD EPYC, Intel Xeon)."]}